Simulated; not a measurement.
{"formula": "Y6CrBi2", "space_group": "P-62m", "property": "Bader charges", "method": {"name": "r²SCAN+rVV10, with Bader's analysis of the density", "program": "our DFT code", "known_error": "In our tests on over 100 crystals, our DFT code's and VASP's mean charges of an element differed by 0.01 e in the median, and by about 0.3 e at most, in perchlorates, where our DFT code's match a calculation with all the electrons."}, "notes": ["Sites are numbered by element in the order of the structure's list, and are given only where an element's atoms differ by 0.05 e or more.", "A Bader charge is not an oxidation state: in a salt it's usually smaller, and in an alloy it also counts how the atoms share the space.", "Our own script averages the atoms' charges, and gives any maximum of the density on a bond between two like atoms of a non-metal or metalloid to those atoms.", "Electrons between the atoms, as in an electride, count as an atom's unless the density has a maximum there.", "The values leave out spin–orbit coupling.", "The remaining notes are on the crystal's structure and ground state.", "r²SCAN+rVV10 can give a metal moments that are too large, or that the real one lacks, and can choose the wrong order."], "values": {"mean_charges_e": {"Y": 1.18, "Cr": -2.85, "Bi": -2.11}, "charges_of_unlike_sites_e": {"Y1": 1.26, "Y2": 1.09}, "mean_basin_volumes_Å3": {"Y": 21.5, "Cr": 41.5, "Bi": 45.3}}, "structure": {"cell": {"a": 8.327, "c": 4.345}, "sites": [["Y", "3f", 0.4042, 0, 0], ["Y", "3g", 0.7591, 0, 0.5], ["Cr", "1a", 0, 0, 0], ["Bi", "2d", "1/3", "2/3", 0.5]], "relaxed_in": "r²SCAN+rVV10", "starting_structure": "a calculated one from the Alexandria database"}, "ground_state": {"method": "r²SCAN+rVV10", "program": "our DFT code", "energy_above_hull_meV_per_atom": 0, "magnetic_order": "ferrimagnetic"}, "run_times": {"this_property": ["Our DFT code, r²SCAN+rVV10 single point with Bader charges (9 atoms, 432 k-points, spin-polarised): 55 s on 16 vCPUs (Intel Xeon)."]}}